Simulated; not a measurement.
{"formula": "CdP2", "space_group": "Pna2_1", "property": "core-level shift in X-ray photoemission", "of": {"line": "Cd 3d", "reference": "cadmium, in space group 194"}, "method": {"name": "r²SCAN without spin–orbit coupling, with a core electron taken out of one atom in a supercell of 48 atoms, and the valence electrons relaxed (ΔSCF). Our own script subtracts the reference crystal's result", "program": "VASP 6.6.1, with our DFT code and pydefect 0.10.1 for a charged supercell's images", "known_error": "In our tests on 31 lines of mostly covalent crystals with a gap and no oxygen or halogen, it missed the measured shifts by 0.3 eV on average, usually too high, and by about 0.9 in diamond, AlN and ZnS, while in ionic oxides most shifts were about 1 eV too high."}, "notes": ["The hole leaves the supercell charged. The screening part includes a correction of +0.23 eV for its periodic images, with the electrons' permittivity of 8.4 to 9.1 that our DFT code gives in r²SCAN.", "Counted from the valence band's top, as the known error's measurements of such crystals are too, a shift tells as much of that top as of the atom's charge. Counted from the Fermi level, as most spectra are, the line would lie higher by up to that top's real distance from the conduction band. The top is r²SCAN's, whose error differs between kinds of state, so a small shift between two crystals with unlike tops may be the functional's.", "A positive shift is a higher binding energy than the reference's. The initial-state part is from the level's depth in the ground state, and the screening part is positive where the hole is screened less well than in the reference. Satellites, vibrations and surfaces are left out.", "The level's depth is from the crystal's own cell, and the screening part from two runs of the supercell with the same settings, with the hole and without. There the hole's atom is a species of its own, and the others may have softer PAW files.", "The reference was calculated at its measured structure.", "The remaining notes are on the crystal's structure and ground state.", "The gap in r²SCAN is typically 20 to 30% too narrow, by our tests."], "values": {"binding_energy_from_the_valence_band_top_eV": 404.49, "binding_energy_shift_eV": -0.71, "initial_state_part_eV": -1.31, "screening_part_eV": 0.59, "counted_from": "the valence band's top", "reference_counted_from": "the Fermi level"}, "structure": {"cell": {"a": 9.931, "b": 5.434, "c": 5.202}, "sites": [["Cd", "4a", 0.1522, 0.1009, 0], ["P", "4a", 0.0065, 0.726, 0.1489], ["P", "4a", 0.12, 0.4409, 0.3456]], "relaxed_in": "r²SCAN", "starting_structure": "a measured one from the Crystallography Open Database"}, "ground_state": {"method": "r²SCAN", "program": "our DFT code", "energy_above_hull_meV_per_atom": 0, "magnetic_order": "none"}, "run_times": {"this_property": ["Our DFT code, r²SCAN DFPT permittivity and Born charges with their ground state (12 atoms, 64 k-points, 64-point k-mesh for the density and further k-points of its own for the field's response): 42 s on 16 vCPUs (AMD EPYC).", "pydefect, image-charge correction: 2 s on 4 vCPUs (AMD EPYC).", "Its runs, timed or not, include those on its reference."]}}